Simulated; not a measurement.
{"formula": "Ba2Pd6InSb", "space_group": "R-3m", "property": "electric field gradients and quadrupole couplings", "method": {"name": "r²SCAN", "program": "our DFT code", "known_error": "In our tests on 74 crystals, 83 quadrupole couplings of various elements lay typically 10% from the measured ones, and within 25% four times in five, though small ones can be far off."}, "notes": ["The gradients are for atoms at rest. Vzz is the tensor's principal value of largest size. A coupling is the size of eQVzz/h, for the isotope's tabulated quadrupole moment Q (Stone, IAEA, INDC(NDS)-0833, 2021).", "Spin–orbit coupling is left out, which can move the gradients at and beside In and Sb. In our tests it moved some heavy elements' by next to nothing, and Bi's in Bi₂Se₃ by over half.", "The gradient at Pd is what is left of large parts that cancel. In our repeats of gradients over 0.3 × 10²¹ V/m² that passed our other checks, our DFT code's and VASP's sizes differed by over a quarter at 3 of 36 sites of Pd and 12 of 55 of Pt."], "caution": "Some of these results are doubtful; see the notes after them.", "structure": {"cell": {"a": 6.934, "c": 17.783}, "sites": [["Ba", "6c", 0, 0, 0.2782], ["Pd", "18h", 0.1313, 0.8687, 0.1196], ["In", "3a", 0, 0, 0], ["Sb", "3b", 0, 0, 0.5]], "relaxed_in": "r²SCAN", "starting_structure": "a calculated one from the Alexandria database"}, "values": {"sites": {"Ba": {"Vzz_1e21_V_per_m2": -4.01, "asymmetry": 0.0, "isotope": "137Ba", "quadrupole_coupling_size_MHz": 22.9, "highest_NQR_line_MHz": 11.4}, "Pd": {"Vzz_1e21_V_per_m2": -9.65, "asymmetry": 0.89, "isotope": "105Pd", "quadrupole_coupling_size_MHz": 154, "highest_NQR_line_MHz": 41.4}, "In": {"Vzz_1e21_V_per_m2": -28.9, "asymmetry": 0.0, "isotope": "115In", "quadrupole_coupling_size_MHz": 539, "highest_NQR_line_MHz": 89.8}, "Sb": {"Vzz_1e21_V_per_m2": 9.02, "asymmetry": 0.0, "Vzz_axis": "along c", "isotope": "121Sb", "quadrupole_coupling_size_MHz": 118, "highest_NQR_line_MHz": 35.5}}}, "ground_state": {"method": "r²SCAN", "program": "our DFT code", "energy_above_hull_meV_per_atom": 80, "magnetic_order": "none"}, "notes_on_the_results": {"notes": ["By Löwdin's projections, Sb's p orbital along the axis of Vzz holds 1.22 electrons, and the two across it 1.20 each on average. These counts move charge from anions to cations, so they compare only between sites with like neighbours, and to about 0.03 electron. In our tests an imbalance of under 0.2 electron followed the gradient poorly.", "At Ba, Pd and In, a coarser mesh of k-points may change the gradient by up to a quarter, or by 0.04 × 10²¹ V/m² where it is small.", "Where the asymmetry is near 1, Vzz's sign and axis say little.", "The remaining notes are on the crystal's structure and ground state.", "The crystal's relaxation began in space group C2/m with 10 atoms in the primitive cell, and ended within 0.03 Å of the higher symmetry of space group R-3m."]}, "run_times": {"this_property": ["Our DFT code, r²SCAN single point with electric field gradients, 2 runs (10 atoms): 17 s (9×9×9 k-mesh) and 48 s (12×12×12 k-mesh) on 16 vCPUs (AMD EPYC).", "Our DFT code, r²SCAN single point (10 atoms, 7×7×7 k-mesh): 31 s on 16 vCPUs (Intel Xeon).", "Together these used 26 vCPU-minutes."]}}